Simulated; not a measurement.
{"formula": "Bi3Mg2Nb3O14", "space_group": "R-3m", "property": "band gap under pressure", "method": {"name": "r²SCAN, from cells of slightly less and more volume with the shape and atoms relaxed, at 0 K", "program": "dft", "known_error": "In our tests of r²SCAN on nine mostly stiff crystals without moments, the gap's dE/d ln V was on average 1.0 eV from the measured one and its dE/dP 7 meV per GPa, though a soft crystal's error per GPa can be many times that."}, "notes": ["The slopes leave out spin–orbit coupling, which can change them.", "The remaining notes are on the crystal's structure and ground state.", "With spin–orbit coupling a gap in r²SCAN is usually too narrow, so it needn't be nearer the real one than the gap without."], "caution": "Some of these results are doubtful; see the notes after them.", "structure": {"cell": {"a": 7.447, "c": 17.601}, "sites": [["Bi", "9d", 0.5, 0, 0.5], ["Mg", "3a", 0, 0, 0], ["Mg", "3b", 0, 0, 0.5], ["Nb", "9e", 0.5, 0, 0], ["O", "6c", 0, 0, 0.1109], ["O", "18h", 0.1307, 0.8693, 0.6858], ["O", "18h", 0.1444, 0.8556, 0.4434]], "relaxed_in": "r²SCAN", "starting_structure": "a calculated one from the Materials Project"}, "values": {"gap_slope_with_pressure_meV_per_GPa": null, "gap_slope_with_log_volume_eV": null, "least_direct_gap_slope_with_log_volume_eV": null, "hydrostatic_bulk_modulus_GPa": 159}, "ground_state": {"method": "r²SCAN", "program": "dft", "energy_above_hull_meV_per_atom": 68, "band_gap_eV": 2.74, "band_gap_with_spin_orbit_eV": 2.19, "magnetic_order": "none"}, "notes_on_the_results": {"notes": ["With 2% less and more volume (steps of 0.02 in ln V), and the shape and atoms relaxed, the pressure changes by +3.33 and −3.04 GPa, which is a bulk modulus of 159 GPa. Each 1% of volume changes a by 0.31% and c by 0.39%.", "The r²SCAN gap changes by −10 meV when squeezed and by −2 meV when stretched. Those make no single slope. The squeezed side alone gives a dE/d ln V of 0.51 eV and the stretched side −0.12, and neither counts as a result.", "The least direct gap changes by −10 meV when squeezed and by −2 meV when stretched. Those make no single slope. The squeezed side alone gives a dE/d ln V of 0.51 eV and the stretched side −0.12, and neither counts as a result.", "The remaining notes are on the crystal's structure and ground state.", "Without spin–orbit coupling, a wide gap in r²SCAN of an oxide of Bi is typically within about 10% of the measured edge of absorption."]}, "run_times": {"this_property": ["r²SCAN relaxation in a fixed cell, 5 runs (22 atoms, 5×5×5 k-mesh): from 7 s (2 steps) to 10 s (4 steps) on 16 vCPUs (AMD EPYC), summing to 43 s.", "r²SCAN single point with band energies, 3 runs (22 atoms, 50 k-points, bands at 15 k-points): 6 to 7 s each on 4 vCPUs (AMD EPYC), summing to 20 s.", "Together these used 13 vCPU-minutes."]}}